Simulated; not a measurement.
{"formula": "La3Mg3IrIn2", "space_group": "P-62m", "property": "relaxed structure and formation energy", "method": {"name": "r²SCAN", "program": "dft", "known_error": "On alloys and other crystals with few anions or none in our tests, it missed measured formation enthalpies by 0.05 eV per atom and volumes by 1.5% on average. Its competing phases and elements may have used any of our builds. Put on one zero, their energies agreed within 0.13 meV per atom in nine of ten, but about one magnetic run in fifty ended in another state."}, "notes": ["A learned potential took the relaxation's first steps, and DFT finished it. No distortion of lower symmetry was looked for, except any that an order of spins or orbitals brings, so the crystal may be unstable against one.", "The values with spin–orbit coupling rest on a further run, with no atom moved and the spins started along c. All the others leave it out.", "The hull is built from a list of measured and predicted phases of these elements, in the same method. Most of those were relaxed by a learned potential and then loosely by DFT, which in a few left the potential's cell as it was.", "In our tests the cohesive energies of 22 transition metals missed by 0.4 eV per atom on average, and a compound carries its elements' errors in proportion.", "The states at the Fermi level are averaged over about 0.1 eV.", "The formation energy is relative to double hcp La, hcp Mg, fcc Ir and tetragonal In.", "Our list of phases has no other structure of this formula, so none was compared."], "caution": "Some of these results are doubtful; see the notes after them.", "values": {"formation_energy_eV_per_atom": -0.536, "energy_above_hull_meV_per_atom": 43, "cohesive_energy_eV_per_atom": 3.74, "band_gap_eV": 0.0, "states_at_fermi_level_per_eV_per_atom": 1.03, "unenhanced_sommerfeld_coefficient_mJ_per_K2_per_mol_of_atoms": 2.43, "density_g_per_cm3": 6.24, "volume_Å3_per_atom": 26.95, "magnetic_order": "ferromagnetic", "kind_of_order_is_decided_in_this_method": false, "net_moment_μB_per_formula_unit": 0.57, "formation_energy_with_spin_orbit_eV_per_atom": -0.534, "band_gap_with_spin_orbit_eV": 0.0, "dimensions_of_bonding": 3, "is_polar": false, "nearest_neighbours_Å": {"La–Ir": 2.84, "Mg–Mg": 2.95, "Mg–In": 3.01}, "neighbours": {"La": "1 Ir at 2.84 Å, 4 In at 3.42 Å and 4 Mg at 3.49 Å", "Mg": "2 Mg at 2.95 Å, 2 Ir at 2.99 Å, 2 In at 3.01 Å and 4 La at 3.49 Å", "Ir": "3 La at 2.84 Å and 6 Mg at 2.99 Å", "In": "3 Mg at 3.01 Å and 6 La at 3.42 Å"}, "lowest_mixture_of_other_formulas": [{"formula": "LaMgIn", "space_group": "P-62m", "share_of_atoms": 0.667, "formation_energy_eV_per_atom": -0.542, "structure_is_by_analogy": true}, {"formula": "LaMgIr", "space_group": "Pnma", "share_of_atoms": 0.333, "formation_energy_eV_per_atom": -0.655, "structure_is_from": "Alexandria"}], "energy_above_that_mixture_meV_per_atom": 43}, "structure": {"cell": {"a": 7.547, "c": 4.918}, "sites": [["La", "3f", 0.3764, 0, 0], ["Mg", "3g", 0.7744, 0, 0.5], ["Ir", "1a", 0, 0, 0], ["In", "2d", "1/3", "2/3", 0.5]], "relaxed_in": "r²SCAN", "before_relaxation": {"source": "a calculated one from the Open Quantum Materials Database", "space_group": "P-62m", "cell": {"a": 7.572, "c": 4.875}, "sites": [["La", "3f", 0.3792, 0, 0], ["Mg", "3g", 0.7742, 0, 0.5], ["Ir", "1a", 0, 0, 0], ["In", "2d", "1/3", "2/3", 0.5]]}}, "notes_on_the_results": {"notes": ["Its moments are too faint for the states to be ranked, so the kind of order isn't decided.", "DFT often gives a metal weak moments that the real one lacks, so this one's may not be real.", "Its states at the Fermi level have no value with spin–orbit coupling, since the ground state and the further runs with it and without it don't all have the same net moment, which may or may not be the coupling's doing."]}, "run_times": {"relaxation_and_ground_state": ["The learned potential PET-MAD, first guess at the structure, which DFT may not use (9 atoms): 12 s on 4 vCPUs (AMD EPYC).", "r²SCAN single point, 7 runs (9 atoms): from 9 s (175 k-points, light settings) to 77 s (490 k-points, spin-polarised) on 4 vCPUs (AMD EPYC), summing to 3.7 min.", "r²SCAN single point, 4 runs (18 atoms, spin-polarised, light settings): from 11 s (100 k-points) to 30 s (126 k-points) on 16 vCPUs (AMD EPYC), summing to 84 s.", "r²SCAN relaxation, 2 runs (9 atoms, 200 k-points, spin-polarised, 5 steps): 24 to 27 s each on 16 vCPUs (AMD EPYC).", "r²SCAN single point with band energies (9 atoms, 490 k-points, bands at 108 k-points, spin-polarised): 46 s on 16 vCPUs (AMD EPYC).", "r²SCAN single point with density of states (9 atoms, 96 k-points, 768-point k-mesh for the density of states, spin-polarised): 19 s on 16 vCPUs (AMD EPYC).", "r²SCAN+SOC single point with density of states (9 atoms, 96 k-points, 768-point k-mesh for the density of states): 37 s on 16 vCPUs (AMD EPYC).", "Together these used 79 vCPU-minutes."]}}